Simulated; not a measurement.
{"film": "amorphous In–Ge oxide (In:Ge = 5:1)", "atoms_in_a_cell": {"In": 50, "Ge": 10, "O": 95}, "method": "Plane-wave PAW calculations in our DFT code, on periodic amorphous cells of 52 to 72 metal atoms, which a learned potential quenched and r²SCAN relaxed. The other methods are single points there, and the nuclei are at rest. DD-PBE0 has 1/ε∞ of exact exchange, and HISS is a double range-separated hybrid. DD-RSH-CAM has Thomas and Fermi's range here, counting any filled outer d shells, which isn't fitted to ε(q) as the published method's is. In the gaps that share is 0.26 and that range 1.27 Å⁻¹, while for ε∞ DD-PBE0's share is 1.11 over r²SCAN's ε∞ of the cell. The structures are from the one k-point (¼, ¼, ¼), and the levels and masses from a 2×2×2 mesh that includes Γ. Permittivities are by perturbation theory, with the field on a shifted 2×2×2 mesh in r²SCAN, and at that one k-point in DD-PBE0, which lowered a hybrid's ε∞ by 1% in a cell of InGaZnO₄. The middle of the smooth cutoff is at 540 eV, or 510 in the hybrids and 570 in TASK, and the ageing's trials were at 330.", "film's_making": "The film is modelled by 6 cubic and periodic cells of 155 atoms, with no surface and no hydrogen of their own. They're fully oxidised (In at +3, Ge at +4), so no cation dopes them, and they have no carriers. A learned potential cooled each from a melt, at 30 K/ps from 1,900 to 700 K, at no pressure. Its cations began mixed at random, and cells so small can't show whether they would separate. 1 more of this film's cells was dropped for beginning to crystallise. r²SCAN relaxed the cells to zero pressure, though a cube keeps a shear stress, mostly of 1 to 2 GPa, and aged them: it put a vacancy (neutral, and +2) or a proton at each O, or a hydride beside each metal atom, relaxed, undid that and relaxed again, and kept forms that were over 0.04 eV lower with no O–O or metal–metal bond. A wider search can still find lower ones. A sputtered or ALD film isn't made so, and its structure may differ.", "definitions": "The gap is from the highest filled level to the lowest empty one. The former is a localised tail state, so it isn't a Tauc gap. An edge's zero is the electrostatic potential within 0.5 Å of the O nuclei, less the free atom's, as a mean. It depends on the PAW datasets, so only changes between films in one method mean anything. Those aren't band offsets, since the zero moves with O's neighbours, as a core level does. The mass is the mean of three at the conduction band's minimum, with no carriers. The ions' part is harmonic and at fixed strain, and one soft mode can raise it greatly, so a film's is its cells' median. A metal atom is bonded to each O within 2.65 Å for In and 2.35 Å for Ge. The number of atoms that a state is spread over is the inverse of the sum of their shares' squares. Bragg strength is the mean of the three largest |⟨exp(ik·r)⟩|², and crystal-like atoms are counted by Steinhardt's q₆, each for the more ordered of the cations and the anions. A cell that passed 0.35 or 25% was dropped.", "known_errors": "The following tests are of the same methods in amorphous In–Ga–Zn oxides, and not in this film. In one cell of InGaZnO₄, Γ alone gave gaps within 0.05 eV (1.1%) of this mesh's in r²SCAN, TASK, HSE06, PBE0, DD-RSH-CAM and G₀W₀, and finer meshes raised r²SCAN's ε∞ by 0.4%. G₀W₀'s gap there, at Γ, was 21% wider from HSE06 than from r²SCAN. Before any ageing, eight cells of InGaZnO₄ that were three times as large had mean gaps at Γ 11 ± 4% narrower in r²SCAN and 7 ± 2% in HSE06 than eight of 168 atoms (with standard errors). So the gap isn't converged in size, probably since a larger cell holds a deeper tail state. In r²SCAN those cells were 1.3 ± 0.8% denser, and their mean bonds 0.1 to 0.2% longer. For ten cells drawn at random across the films, r²SCAN in VASP (at 600 eV, with its own PAW datasets) gave gaps at Γ 1.2 to 2.7% narrower than our DFT code's, and pressures of 0.8 to 1.1 GPa, which our DFT code's stiffnesses turn into 0.8 to 1.2% more volume. With harder datasets, at 750 eV and Γ alone, one of them had −0.6 GPa.", "lab_check": "Measured amorphous oxides with Sn, Si or Mg were compared with the nearest of our films, or with a mean of two. Films with W, Al, Hf or any other added cation weren't checked, nor were any masses, edges or permittivities. Four densities, of In–Si and In–Sn oxides, were 7.2% off in r²SCAN (root mean square), and their changes by 60% of the measured ones, which misses our bars of 5 and 50%. In–Si's three were 5 to 9% too high and In–Sn's 4% too low, but they were measured in different ways. With no bar set, ours were 16 and 21% denser than an ALD Sn–Zn oxide and SnO₂ from solution. The peaks of nine In–O, Sn–O and Zn–O bond lengths were 0.8% off (root mean square), within our bar of 2%. Against six measured gaps of oxides with Sn or Mg, HSE06's were 17 to 45% too narrow (31% on average), which misses our bar of 15%, r²SCAN's 63% and TASK's 36%, while DD-RSH-CAM's were on average 18% too wide. HISS's and DD-PBE0's were 12 and 15% off, either way (root mean squares). No method gave the changes from film to film better than guessing none, though the papers' ways of reading a gap differ by about as much as their films do. A measured gap is an extrapolated onset, which leaves out the tail states that set these.", "cell": 5, "structure_in_r²SCAN": {"cube's_side_Å": 12.7731, "positions_Å": ["In 1.072 9.524 8.928", "In 9.160 11.146 1.091", "In 0.167 9.780 2.059", "In 7.787 7.776 1.716", "In 6.288 0.166 8.283", "In 10.827 0.932 11.860", "In 12.360 10.793 11.722", "In 3.715 2.413 6.449", "In 0.346 5.967 1.517", "In 12.033 12.273 8.925", "In 5.295 7.397 4.187", "In 6.144 5.112 12.749", "In 0.126 2.999 7.578", "In 5.945 3.587 9.414", "In 10.581 7.998 12.677", "In 10.287 8.666 8.969", "In 10.462 2.669 4.924", "In 7.272 1.485 5.431", "In 6.889 1.129 11.275", "In 7.254 4.203 3.187", "In 4.346 11.923 4.830", "In 11.445 0.170 2.898", "In 4.599 8.553 9.555", "In 10.386 9.497 3.769", "In 0.760 3.587 11.236", "In 8.939 4.659 7.421", "In 6.202 0.188 2.398", "In 2.913 1.820 9.641", "In 1.226 0.548 0.089", "In 0.866 10.694 5.700", "In 8.194 7.511 6.583", "In 7.096 10.403 4.030", "In 0.756 4.434 4.755", "In 1.647 8.333 11.816", "In 4.214 1.969 0.052", "In 3.272 5.710 11.794", "In 9.031 10.815 6.813", "In 2.678 4.851 8.146", "In 3.055 11.869 7.850", "In 12.015 3.086 1.741", "In 10.156 5.647 3.812", "In 2.873 11.253 1.650", "In 8.917 11.447 10.454", "In 9.277 5.053 0.628", "In 7.996 6.588 10.492", "In 11.745 7.806 6.006", "In 9.245 1.540 8.275", "In 3.701 4.560 2.390", "In 8.516 1.943 1.345", "In 3.386 11.259 11.002", "Ge 11.431 0.045 6.003", "Ge 6.551 9.492 11.723", "Ge 2.786 1.744 3.184", "Ge 2.311 7.901 3.163", "Ge 4.467 8.300 0.850", "Ge 5.953 4.811 6.181", "Ge 10.571 4.144 10.422", "Ge 12.636 6.324 9.184", "Ge 5.645 9.722 6.721", "Ge 2.009 7.370 6.282", "O 12.164 4.893 3.142", "O 4.257 4.518 6.173", "O 10.127 3.220 0.945", "O 11.025 11.478 7.048", "O 4.137 2.327 2.178", "O 4.082 8.144 2.577", "O 1.044 8.755 6.877", "O 4.469 11.832 2.755", "O 8.904 10.207 8.852", "O 2.120 3.381 3.440", "O 6.386 12.412 4.588", "O 1.842 3.590 6.448", "O 6.374 6.496 5.750", "O 3.497 1.175 4.686", "O 6.616 8.197 10.543", "O 6.127 1.045 0.492", "O 0.896 11.407 7.885", "O 0.670 6.462 5.557", "O 7.313 1.863 3.170", "O 9.956 8.748 6.772", "O 5.236 11.352 7.261", "O 1.686 6.595 0.058", "O 12.123 1.104 0.811", "O 7.395 3.847 1.046", "O 5.158 2.291 10.953", "O 3.159 10.040 8.988", "O 5.308 8.351 7.681", "O 11.895 5.355 10.487", "O 0.885 2.470 9.414", "O 4.026 3.317 8.590", "O 9.186 4.821 11.200", "O 11.976 2.064 3.514", "O 8.504 5.958 2.514", "O 11.707 1.186 7.375", "O 12.706 12.421 4.877", "O 10.174 0.301 9.695", "O 6.278 5.214 10.677", "O 12.418 8.957 0.020", "O 7.808 6.570 12.744", "O 7.346 11.208 2.114", "O 9.299 5.874 5.816", "O 9.048 10.701 4.665", "O 3.935 12.738 9.648", "O 1.880 0.576 2.269", "O 3.214 9.406 0.357", "O 7.030 8.359 3.504", "O 11.223 10.892 2.401", "O 10.720 7.536 4.166", "O 11.035 6.245 0.839", "O 12.696 12.766 11.004", "O 0.692 7.663 9.941", "O 9.739 7.879 10.836", "O 2.313 4.707 10.328", "O 2.597 1.099 7.607", "O 0.874 11.292 0.769", "O 4.706 6.673 0.331", "O 8.133 0.020 7.142", "O 1.516 10.239 10.983", "O 6.797 4.559 7.717", "O 3.404 7.565 10.827", "O 2.926 6.813 7.616", "O 11.540 7.172 8.113", "O 6.987 12.200 10.096", "O 8.618 6.597 8.472", "O 6.680 3.636 5.100", "O 2.824 11.148 5.890", "O 5.182 9.710 5.000", "O 2.278 2.064 11.788", "O 8.932 2.656 6.505", "O 0.593 4.055 0.524", "O 4.198 4.195 0.288", "O 8.762 1.195 12.126", "O 5.625 1.480 6.795", "O 11.852 3.807 5.941", "O 9.497 8.996 1.502", "O 3.016 7.767 4.860", "O 5.104 10.155 11.040", "O 11.814 10.151 9.653", "O 7.374 9.491 6.405", "O 7.989 10.375 12.057", "O 2.312 6.057 2.849", "O 9.326 3.755 3.644", "O 5.463 5.465 3.081", "O 9.616 0.260 1.886", "O 6.117 8.948 0.639", "O 12.255 9.522 4.783", "O 11.449 2.858 11.195", "O 3.281 12.502 12.699", "O 10.182 3.598 8.784", "O 0.608 7.820 2.548", "O 7.386 2.023 9.273", "O 10.372 11.494 12.103", "O 0.571 5.115 8.185", "O 10.160 0.582 4.933", "O 2.050 9.812 3.091"], "greatest_shear_stress_from_being_held_cubic_GPa": 1.8}, "network_in_r²SCAN": {"percent_of_atoms_by_their_number_of_bonds": {"In": {"4": 2, "5": 48, "6": 50}, "Ge": {"4": 90, "5": 10}, "O": {"2": 2, "3": 64, "4": 34}}, "bonds'_quartiles_Å": {"In–O": [2.106, 2.16, 2.231], "Ge–O": [1.742, 1.77, 1.787]}, "percent_of_linked_polyhedra_that_share": {"a corner": 75, "an edge": 25, "a face": 1}, "radius_of_a_cell's_widest_void_to_the_nuclei_Å": 2.4, "Bragg_strength": 0.21, "percent_of_crystal-like_atoms": 2, "mean_Bader_charges_e": {"In": 1.95, "Ge": 2.45, "O": -1.28}}, "edge_states_in_HSE06": {"highest_filled": {"atoms_that_it_is_spread_over": 4, "percent_on": {"In": 6, "Ge": 0, "O": 94}}, "lowest_empty": {"atoms_that_it_is_spread_over": 140, "percent_on": {"In": 42, "Ge": 5, "O": 53}}}, "warnings_on_these_values": ["permittivities: soft_polar_mode", "DD-PBE0's ε∞: coarse_field_mesh"], "values": {"gap, in eV": {"r²SCAN": 1.22, "TASK": 2.14, "HSE06": 2.17, "HISS": 3.09, "DD-PBE0": 2.96, "DD-RSH-CAM": 3.64}, "valence edge against a reference at the O atoms, in eV": {"r²SCAN": -10.31, "TASK": -10.82, "HSE06": -11.0, "HISS": -12.01, "DD-PBE0": -11.48, "DD-RSH-CAM": -12.17}, "conduction edge against a reference at the O atoms, in eV": {"r²SCAN": -9.08, "TASK": -8.67, "HSE06": -8.83, "HISS": -8.92, "DD-PBE0": -8.52, "DD-RSH-CAM": -8.54}, "electron's effective mass, in m₀": {"r²SCAN": 0.216, "TASK": 0.265, "HSE06": 0.235}, "optical permittivity ε∞": {"r²SCAN": 4.22, "DD-PBE0": 3.8}, "ions' part of the static permittivity": {"r²SCAN": 10.0}, "density, in g/cm³": {"r²SCAN": 6.36}, "mean In–O bond, in Å": {"r²SCAN": 2.179}, "mean Ge–O bond, in Å": {"r²SCAN": 1.772}, "mean number of bonds of In": {"r²SCAN": 5.48}, "mean number of bonds of Ge": {"r²SCAN": 4.1}, "mean number of bonds of O": {"r²SCAN": 3.32}}, "ageing_in_r²SCAN": {"trials": 1112, "distinct_lower_forms_found,_summed_over_their_rounds": 6, "lower_forms_taken": 4, "each_cell's_fall_in_energy_eV": [0.55], "like_trials_afterwards_at_random_sites": 24, "falls_of_over_0.04_eV_in_those": []}, "note_on_the_runs": "A run of the ageing, or of its test, holds up to about 50 relaxations, of which only the longest gives the steps and atoms below. A figure in a warning there is one run's.", "run_times": ["anneals by molecular dynamics, and relaxations with a learned potential, and not DFT, 3 runs (155 atoms): 117 to 1,089 s each on one shared H100.", "r²SCAN relaxation of the atoms and the volume, in our DFT code, 5 runs (155 atoms): 34 to 135 s each on 16 vCPUs (AMD EPYC, Intel Xeon).", "rough r²SCAN relaxations that age the cell, in our DFT code, 372 runs (154 to 156 atoms): 141 to 1,703 s each on 8 vCPUs (AMD EPYC, Intel Xeon).", "r²SCAN relaxations of the ageing's lower forms, in our DFT code, 4 runs (155 atoms): 41 to 232 s each on 16 vCPUs (AMD EPYC, Intel Xeon).", "permittivities by perturbation theory, in r²SCAN and then DD-PBE0, in our DFT code (155 atoms): 83 s on one H100.", "single points in r²SCAN, TASK, HSE06, HISS, DD-PBE0, DD-RSH-CAM, with the search for lower states, in our DFT code (155 atoms): 205 s on one H100.", "effective masses by perturbation theory, in r²SCAN, TASK and HSE06, in our DFT code (155 atoms): 21 s on one H100.", "r²SCAN relaxations that test the cell's ageing, in our DFT code (154 atoms): 1,717 s on 16 vCPUs (AMD EPYC)."]}